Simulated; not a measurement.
{"formula": "YScSb", "space_group": "P4/nmm", "property": "a calculation that gave no result", "of": {"calculation": "magnetocrystalline anisotropy", "settings": {"functional": "r2SCAN", "self-consistent": false}}, "method": {"name": "magnetocrystalline anisotropy, for the crystal as relaxed in r²SCAN", "program": "dft"}, "caution": "The crystal's structure or ground state is in some doubt; see the notes after the results.", "structure": {"origin_choice": 2, "cell": {"a": 4.341, "c": 8.187}, "sites": [["Y", "2c", 0.25, 0.25, 0.3498], ["Sc", "2a", 0.75, 0.25, 0], ["Sb", "2c", 0.25, 0.25, 0.7356]], "relaxed_in": "r²SCAN", "starting_structure": "a calculated one from the Materials Cloud three-dimensional crystals database, as copied in the data set Massive Atomic Diversity"}, "ground_state": {"method": "r²SCAN", "program": "dft", "energy_above_hull_meV_per_atom": 0, "magnetic_order": "ferromagnetic", "kind_of_order_is_decided_in_this_method": false}, "notes_on_the_results": {"notes": ["The anisotropy is not settled, since the spins' response to spin–orbit coupling could not be solved.", "The remaining notes are on the crystal's structure and ground state.", "Learned potentials relaxed some other structures of this formula and put them higher, and DFT didn't calculate them, so one may still be lower.", "The magnetic order is undecided, since the lowest states are too close to rank with confidence. DFT often gives a metal weak moments that the real one lacks, so this one's may not be real."]}, "run_times": {"this_calculation": ["r²SCAN single point with force-theorem magnetic anisotropy, stopped by an error (6 atoms, 405 k-points, spin-polarised): 12 s on 16 vCPUs (AMD EPYC)."]}}